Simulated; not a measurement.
{"formula": "CeOs4P12", "space_group": "Im-3", "property": "relaxed structure and ground state", "method": {"name": "optB88-vdW", "program": "VASP 6.6.1", "in_general": "The crystal is relaxed with density functional theory in VASP, a plane-wave PAW code, using optB88-vdW, a nonlocal van der Waals functional, with spin. DFT starts from a learned potential's guess (PET-MAD or PET-OMat) where that lies near the starting structure, and from the starting structure too where the guess goes far. A few collinear magnetic orders are tried wherever a moment survives, and the relaxation keeps the starting symmetry unless such an order lowers it. All this is at 0 K, for perfectly ordered crystals, without zero-point energy, spin–orbit coupling or a Hubbard U. VASP gives the energies, forces and stresses, and our own optimiser moves the atoms and the cell, with the stress corrected for the finite cutoff."}, "notes": ["Ce's 4f electrons are in the valence. Functionals often place such levels poorly, and we haven't tested optB88-vdW on them."], "values": {"volume_Å3_per_atom": 15.94, "density_g_per_cm3": 7.8, "formation_energy_eV_per_atom": -0.625, "band_gap_eV": 0.19, "least_direct_gap_eV": 0.19, "magnetic_order": "none"}, "structure": {"cell": {"a": 8.153}, "sites": [["Ce", "2a", 0, 0, 0], ["Os", "8c", 0.25, 0.25, 0.25], ["P", "24g", 0, 0.1432, 0.3545]], "relaxed_in": "optB88-vdW", "starting_structure": "a calculated one from the Materials Project", "before_relaxation": {"space_group": "Im-3", "cell": {"a": 8.084}, "sites": [["Ce", "2a", 0, 0, 0], ["Os", "8c", 0.25, 0.25, 0.25], ["P", "24g", 0, 0.143, 0.3555]]}}, "notes_on_the_results": {"notes": ["Relaxed CeOs₄P₁₂: space group Im-3, 17 atoms in the primitive cell, 15.94 Å³ per atom, 7.80 g/cm³", "Neighbours: Ce has 12 P at 3.12 Å and 8 Os at 3.53 Å. Os has 6 P at 2.37 Å and 2 Ce at 3.53 Å [OsP₆ octahedron, angles 83 to 97°]. P has 2 P at 2.33 and 2.37 Å, 2 Os at 2.37 Å and 1 Ce at 3.12 Å.", "Formation energy: −0.625 eV per atom, from fcc Ce (space group Fm-3m), hcp Os (space group P6_3/mmc) and black P (space group Cmce; measured enthalpies usually start from red P or else from white P, which lies higher).", "Magnetism: no moments survive from a start with parallel spins.", "Band gap (optB88-vdW): 0.19 eV, direct, at Γ."]}, "run_times": {"this_calculation": ["VASP, optB88-vdW single point, 3 runs (17 atoms): from 2.3 min (128 k-points) to 9.3 min (3×3×3 k-mesh, spin-polarised, light settings) on 32 vCPUs, summing to 14 min.", "The learned potential PET-OMat, finite-difference Hessian to precondition DFT's relaxation (17 atoms): 9 s on 4 vCPUs (AMD EPYC).", "VASP, optB88-vdW relaxation (17 atoms, 32 k-points, 3 steps): 3.3 min on 32 vCPUs (Intel Xeon).", "VASP, optB88-vdW single point with band energies (17 atoms, 5×5×5 k-mesh, bands at 37 k-points): 3.1 min on 32 vCPUs (Intel Xeon).", "Together these used 11 vCPU-hours."]}}